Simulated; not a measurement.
{"formula": "AgAlSeS", "space_group": "I2_12_12_1", "property": "quasiparticle band gap", "method": {"name": "G₀W₀ from r²SCAN with the DFT code's correction for the incomplete basis, without phonons or spin–orbit coupling, but for the values that name the coupling", "program": "The DFT code, with the basis correction from", "known_error": "In our tests on 29 compounds of Ag, G₀W₀ from r²SCAN with the basis correction and the self-energy's diagonal alone missed 16 measured band gaps by 0.2 eV on average (by 7% in the median) and by 0.4 at worst, and was too wide in 4 and too narrow in 12. It lay from 0.27 eV below to 0.70 eV above the 13 measured optical gaps, which excitons can lower, and differed from them by 9% in the median. Spin–orbit coupling was included in those tests."}, "notes": ["For the gap with spin–orbit coupling, each band edge is moved as the coupling moves it in r²SCAN.", "Excitons absorb light below this gap: by some tens of meV in a covalent semiconductor, by up to several tenths of an eV in an oxide, and by 1 to 4 eV where molecular ions or separate groups, such as NO₂⁻ or VO₄³⁻, hold them.", "Coordinates of k are in the reciprocal axes of the conventional cell."], "values": {"band_gap_eV": 3.15, "gap_type": "indirect, but nearly direct", "valence_top_at": "near k = (0, 0.62, 0)", "conduction_bottom_at": "Γ", "least_direct_gap_eV": 3.21, "least_direct_gap_at": "Γ", "numerical_error_eV": 0.25, "quasiparticle_weight_at_valence_top": 0.77, "quasiparticle_weight_at_conduction_bottom": 0.81, "gap_between_the_same_states_in_r²SCAN_eV": 2.09, "gap_between_the_same_states_with_bare_exchange_eV": 9.2, "band_gap_with_spin_orbit_eV": 3.13, "least_direct_gap_with_spin_orbit_eV": 3.19}, "structure": {"cell": {"a": 5.763, "b": 5.96, "c": 10.63}, "sites": [["Ag", "4c", 0, 0.25, 0.1068], ["Al", "4c", 0, 0.25, 0.6213], ["Se", "4a", 0.2801, 0, 0.25], ["S", "4b", 0.25, 0.5515, 0]], "relaxed_in": "r²SCAN", "starting_structure": "a calculated one from the Open Quantum Materials Database"}, "ground_state": {"method": "r²SCAN", "program": "dft", "energy_above_hull_meV_per_atom": 4, "band_gap_eV": 2.09, "magnetic_order": "none"}, "notes_on_the_results": {"notes": ["On 32 k-points, with the screening and the empty bands cut off at 100 eV, G₀W₀'s gap is an unconverged 2.79 eV between the final edge states. Extrapolating the mesh, from 16 and 32 points, changes that by +0.04 eV. The DFT code's own correction for the incomplete basis, taken from two further runs on that finer mesh, one without it and one with it and with the program's own choice of bands and screening cutoff, changes it by +0.32 eV. An edge lies between the mesh's points, where the correction is interpolated. The numerical error is about ±0.25 eV, mostly from the basis. The basis's share of that error isn't measured for this crystal, but is taken as 40% of the correction, and at least 0.25 eV.", "The compact d levels of Ag converge very slowly with the basis in GW, so where they form a band edge, the gap rests on the DFT code's correction for that basis, and may be off by a few tenths of an eV.", "As is usual, this G₀W₀ takes only the self-energy's diagonal, and linearises the quasiparticle equation. The weights Z are from the runs without the basis correction.", "The DFT code gives the quasiparticle levels and their correction for the basis, and our own scripts extrapolate them in k-points and interpolate them onto a denser mesh of k-points."]}, "run_times": {"this_property": ["G₀W₀@r²SCAN quasiparticle energies with their ground state, 2 runs (8 atoms, 459 bands, 100 eV screening cutoff): 41 s (16 k-points) and 84 s (32 k-points) on 4 vCPUs (Intel Xeon).", "r²SCAN single point with band energies, 2 runs (8 atoms, 72 k-points): 6 s (bands at 9 k-points) and 7 s (bands at 1 k-point) on 4 vCPUs (Intel Xeon).", "G₀W₀@r²SCAN quasiparticle energies without the basis correction, with their ground state (8 atoms, 32 k-points, 459 bands, 100 eV screening cutoff): 99 s on 4 vCPUs (Intel Xeon).", "G₀W₀@r²SCAN quasiparticle energies with the basis correction, with their ground state (8 atoms, 32 k-points, 288 bands, 101 eV screening cutoff): 86 s on 4 vCPUs (Intel Xeon).", "r²SCAN+SOC single point with band energies (8 atoms, 72 k-points, with a search for the band edges over many further k-points): 15 s on 16 vCPUs (Intel Xeon).", "Together these used 26 vCPU-minutes."]}}